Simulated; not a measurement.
{"formula": "KSrZn2F8", "space_group": "I-4", "property": "magnetic ground state among collinear orders", "method": {"name": "r²SCAN", "program": "dft", "known_error": "On oxides and halides that come out as metals without a U in our tests, it told rightly whether a magnet has a net moment or is an antiferromagnet in 25 of 44, and gave moments to 32 of 38 that have no magnetic order. Its competing phases and elements may have used any of our builds. Put on one zero, their energies agreed within 0.13 meV per atom in nine of ten, but about one magnetic run in fifty ended in another state."}, "notes": ["The moments are spins alone, and a site's is that within a sphere whose radius is about 0.4 of its atom's shortest bond.", "A label such as Zn1 counts that element's sites, in the structure's order.", "Without a U, r²SCAN can turn an insulating oxide or halide with moments into a metal.", "r²SCAN can give a metal moments that are too large, or that the real one lacks, and can choose the wrong order."], "caution": "Some of these results are doubtful; see the notes after them.", "structure": {"cell": {"a": 5.607, "c": 11.508}, "sites": [["K", "2a", 0, 0, 0], ["Sr", "2c", 0, 0.5, 0.25], ["Zn", "2b", 0, 0, 0.5], ["Zn", "2d", 0, 0.5, 0.75], ["F", "8g", 0.1455, 0.2489, 0.4166], ["F", "8g", 0.1713, 0.7431, 0.8213]], "relaxed_in": "r²SCAN", "starting_structure": "a calculated one from the Alexandria database"}, "values": {"magnetic_order": "ferromagnetic", "kind_of_order_is_decided_in_this_method": false, "net_moment_μB_per_formula_unit": 1.0, "magnetisation_T": 0.064, "site_moments_μB": {"Zn1": 0.11, "Zn2": 0.16, "F1": 0.07, "F2": 0.1}, "spin_polarisation_at_fermi_level_percent": -100, "whole_band_gap_of_the_insulating_spin_eV": 6.48, "list_of_orders": [{"order": "parallel spins", "energy_meV_per_magnetic_atom": 0}, {"order": "spins opposed in 1/4 of the Zn2–Zn2 pairs at 5.61 Å and 1/4 at 6.99 Å", "energy_meV_per_magnetic_atom": 2.6}, {"order": "spins opposed in half of the Zn2–Zn2 pairs at 5.61 Å and half at 6.99 Å", "energy_meV_per_magnetic_atom": 5.4}, {"order": "spins opposed in all of the Zn2–Zn2 pairs at 5.61 Å and half at 6.99 Å", "energy_meV_per_magnetic_atom": 14.8}]}, "ground_state": {"method": "r²SCAN", "program": "dft", "energy_above_hull_meV_per_atom": 95}, "notes_on_the_results": {"notes": ["By their coarse meshes of k-points, the list's energies can be several meV off.", "The polarisation is averaged over about 0.1 eV, and is negative since it favours the minority spin.", "The magnetic order is undecided, since the lowest states are too close to rank with confidence. One of them has opposed spins and no net moment, and the values are for another.", "This is the lowest state found from eight collinear starts. The list's distances and energies, per Zn, are from rougher runs with fewer k-points, on the structure relaxed from parallel spins. With the full k-points, and relaxed only where that promised a gain, the best other state of short period (spins opposed in half of the pairs at 5.61 Å and half at 6.99 Å) lies 5.4 meV per Zn higher. An order that turns over less often, as with two layers up and two down, or unevenly, as with one spin in four, lies closer to parallel spins, at +2.7 meV per Zn with the full k-points, but isn't counted as the best other state. The list leaves out further states, from +15.1 up.", "The Zn ions lie on a symmetry axis and, by a rough count from the net moment, may have their d level partly filled. Uniform strains that split it led to no clearly lower state, but no run started from a Jahn–Teller distortion that alternates from ion to ion. So r²SCAN could have missed a gap that needs such a distortion, or an order of the orbitals or charges.", "The ground state's Fermi level lies about 0.2 eV below a gap of about 6.0 eV, with 1 hole between them for every 12 atoms. It is a half-metal, with its gap in the majority spin."]}}